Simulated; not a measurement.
{"material": "P2₁3 PtAl(100) on Cmcm Fe₃Al₂Si₄(010)", "family": "joints between two conductors", "design": {"substrate": "Fe3Al2Si4", "film": "PtAl", "fit": 1}, "method": "One abrupt interface between two stoichiometric slabs in vacuum, at 0 K, with the film strained to the substrate. Indices are on the axes of each space group's standard setting. Each crystal was relaxed beforehand in r²SCAN+rVV10 in VASP. The learned potential PET-MAD ranked its faces and endings, and with D3 chose the arrangement, and but for magnetic metals and some other magnets set the film's thinning and inner displacements and each slab's far face, which DFT holds as they are. r²SCAN+rVV10 in our DFT code (PAW, 480 eV, dipole correction) relaxed up to 6 Å on each side of the interface, and the same atoms of each slab alone, for up to three pairs of endings. The values are those of the pair with the highest work of separation less the cost of its two cuts, which is the potential's less what the bare slabs gain in DFT.", "check_against_measurements": {"summary": "The works were compared with published values for 30 pairs. The 6 pairs of solid elements, whose values rest on estimated surface energies, were 0.27 J/m² off (root mean square), but the 24 of a metal on a carbide, nitride or boride, mostly measured as liquid drops and then raised by 28% (the median by which the solid metals' calculated surface energies exceed their liquids' measured surface tensions), were 1.3 J/m² too high on average, and their differences hardly beat predicting none (1.15 against 1.26 J/m²). The work functions of 41 faces, nearly all of elements, were 0.31 eV off, and 0.11 eV too low on average. Works between other compounds, and the distance, are unchecked. About a fifth of the library was added after this comparison: most of its magnets, ordered alloys and semimetals, every crystal of over 24 atoms, and those with Pr, Nd or a noble gas.", "properties": {"work of separation": {"bar": "missed, with an error in a change of 1.18 J/m², against a bar of 0.45 and 1.44 for predicting no change", "least_change_taken_as_resolved": "1.45 J/m²"}, "contact potential": {"bar": "missed, with an error in a change of 0.41 eV, against a bar of 0.30 and 0.82 for predicting no change", "least_change_taken_as_resolved": "0.45 eV"}}}, "warnings": ["Nothing tests how far the two crystals would react in time, or whether this interface could be grown. Other faces, endings or oxygen contents can give very different values."], "substrate": {"formula": "Fe3Al2Si4", "space_group": "Cmcm", "lattice_lengths_A": [3.621, 12.104, 9.961], "face": "(010)", "cells_in_the_ending": 1, "outer_planes_before_relaxing": "Al₂, Fe₃ at 1.1 Å, Si₂ at 1.5 Å, Si₂ at 2.3 Å", "on_the_relaxed_bare_face": "each element's outermost atom lies at a depth of 0.0 Å for Al, 1.0 Å for Fe and 1.4 Å for Si", "bare_work_function_eV": 4.08}, "film": {"formula": "PtAl", "space_group": "P2_13", "lattice_lengths_A": [4.869, 4.869, 4.869], "face": "(100)", "cells_in_the_ending": 1, "outer_planes_before_relaxing": "PtAl, PtAl at 0.9 Å, PtAl at 2.4 Å", "on_the_relaxed_bare_face": "each element's outermost atom lies at a depth of 0.0 Å for Al and 0.0 Å for Pt", "note": "The lattice lengths are the unstrained crystal's, and the bare levels the strained film's.", "bare_work_function_eV": 4.56}, "fit": "6 cells of PtAl(100) on 4 of Fe₃Al₂Si₄(010), with [010] along [001], in 144.3 Å² and 264 atoms; the film is strained by +2.3% and −0.9% in the plane and −0.5% along its normal", "values": {"work_of_separation_J_per_m2": 2.69, "shortest_distance_across_A": 2.39, "contact_potential_eV": 0.48}, "standard_errors": {"work_of_separation_J_per_m2": 0.08, "contact_potential_eV": 0.36, "shortest_distance_across_A": 0.05}, "definitions": {"work_of_separation_J_per_m2": "The energy to part the interface into two relaxed slabs, with the film still strained.", "shortest_distance_across_A": "The shortest distance between an atom of the substrate and one of the film.", "contact_potential_eV": "The film's work function less the substrate's, on the bare faces that join.", "standard_errors": "Rough allowances for tied endings, a field in a slab, charge in r²SCAN's bands or a semimetal's gap on the k-mesh. They aren't statistical, and leave out the method's own error."}, "search": ["the learned potential PET-MAD, with D3's dispersion, relaxed 30 placings of 3 pairs of endings, and has a work of separation of 2.98 J/m² for this one", "Fe₃Al₂Si₄ ends, before relaxing and in one cell of its face, in Al₂, Fe₃ at 1.1 Å, Si₂ at 1.5 Å, Si₂ at 2.3 Å", "PtAl ends, before relaxing and in one cell of its face, in PtAl, PtAl at 0.9 Å, PtAl at 2.4 Å", "PtAl is chiral, and the search may have laid it in either hand"], "other_endings": ["in the same DFT with Fe₃Al₂Si₄ ending in Al₂Si, Fe₃ at 1.2 Å, Si₂ at 1.6 Å, Si₂ at 2.5 Å, which ranks 0.03 J/m² behind: contact potential +0.73 eV and work of separation 2.52 J/m², with a bare work function of 3.84 eV for Fe₃Al₂Si₄ and Pt–Si nearest across (its joined cell's furthest atom, of Si, moved 1.49 Å; less sure, for a rearranged joined cell)", "in the same DFT with Fe₃Al₂Si₄ ending in Si, Al₂Si at 1.2 Å, Fe₃ at 2.4 Å, Si₂ at 2.7 Å, which ranks 0.04 J/m² behind: contact potential −0.25 eV and work of separation 2.60 J/m², with a bare work function of 4.81 eV for Fe₃Al₂Si₄ and Pt–Si nearest across (its joined cell's furthest atom, of Al, moved 2.48 Å; less sure, for a rearranged joined cell and a rearranged bare slab)", "another pair of endings ties with the first, in this ranking or in the potential's alone, so its values could have come first"], "bonding": "shortest distance across 2.39 Å (Pt–Al, the film's atom first); contacts within 1.17 times their covalent radii and 0.7 Å of both atoms' shortest: Pt–Al 11.1 per nm² at 2.39–3.00 Å, Al–Al 6.2 per nm² at 2.43–2.82 Å, Pt–Fe 7.6 per nm² at 2.63–3.07 Å, Pt–Si 1.4 per nm² at 2.66–2.81 Å, Al–Fe 2.8 per nm² at 2.71–2.87 Å", "structure": {"cell_A": [[0.0, 9.961, 0.0], [-14.483, 0.0, 0.0], [0.0, 0.0, 38.4]], "symbols": "Si Si Al Al Fe Fe Fe Si Si Si Si Si Si Fe Fe Fe Al Al Si Si Al Al Fe Fe Fe Si Si Si Si Si Si Fe Fe Fe Al Al Si Si Al Al Fe Fe Fe Si Si Si Si Si Si Fe Fe Fe Al Al Si Si Al Al Fe Fe Fe Si Si Si Si Si Si Fe Fe Fe Al Al Si Si Al Al Fe Fe Fe Si Si Si Si Si Si Fe Fe Fe Al Al Si Si Al Al Fe Fe Fe Si Si Si Si Si Si Fe Fe Fe Al Al Si Si Al Al Fe Fe Fe Si Si Si Si Si Si Fe Fe Fe Al Al Si Si Al Al Fe Fe Fe Si Si Si Si Si Si Fe Fe Fe Al Al Pt Al Al Pt Pt Al Al Pt Pt Al Al Pt Pt Al Al Pt Pt Al Al Pt Pt Al Al Pt Pt Al Al Pt Pt Al Al Pt Pt Al Al Pt Pt Al Al Pt Pt Al Al Pt Pt Al Al Pt Pt Al Al Pt Pt Al Al Pt Pt Al Al Pt Pt Al Al Pt Pt Al Al Pt Pt Al Al Pt Pt Al Al Pt Pt Al Al Pt Pt Al Al Pt Pt Al Al Pt Pt Al Al Pt Pt Al Al Pt Pt Al Al Pt Pt Al Al Pt Pt Al Al Pt Pt Al Al Pt Pt Al Al Pt Pt Al Al Pt", "substrate_atoms": 144, "positions_from_the_learned_potential_A": [[-10.86, 2.49, 7.33], [-10.86, 7.47, 8.49], [-9.05, 1.03, 8.46], [-9.06, 3.95, 8.46], [-10.87, 2.49, 9.67], [-9.06, 6.25, 9.71], [-9.05, 8.69, 9.71], [-10.87, 4.84, 10.01], [-10.86, 0.15, 10.01], [-7.24, 7.47, 10.81], [-9.05, 2.49, 10.98], [-9.05, 5.11, 11.72], [-9.05, 9.83, 11.72], [-10.86, 3.73, 12.09], [-10.86, 1.25, 12.09], [-9.05, 7.47, 12.13], [-10.86, 8.87, 13.19], [-10.86, 6.07, 13.19], [-9.05, 2.49, 13.33], [-9.05, 7.47, 14.41], [-7.29, 1.11, 14.6], [-7.29, 3.87, 14.6], [-9.08, 2.49, 15.74], [-7.29, 6.19, 15.65], [-7.29, 8.75, 15.65], [-9.09, 4.78, 16.14], [-9.08, 0.19, 16.14], [-9.06, 7.47, 16.73], [-10.86, 2.48, 17.52], [-10.83, 5.14, 17.84], [-10.82, 9.79, 17.83], [-9.05, 3.8, 18.35], [-9.06, 1.17, 18.35], [-7.23, 7.46, 17.94], [-8.74, 8.75, 19.27], [-8.72, 6.18, 19.27], [-7.24, 2.49, 7.33], [-7.24, 7.47, 8.49], [-5.43, 1.03, 8.46], [-5.43, 3.95, 8.46], [-7.24, 2.49, 9.67], [-5.43, 6.25, 9.71], [-5.43, 8.69, 9.71], [-7.24, 4.84, 10.01], [-7.24, 0.15, 10.01], [-3.62, 7.47, 10.81], [-5.43, 2.49, 10.98], [-5.43, 5.11, 11.72], [-5.43, 9.83, 11.72], [-7.24, 3.73, 12.09], [-7.24, 1.25, 12.09], [-5.43, 7.47, 12.13], [-7.24, 8.87, 13.19], [-7.24, 6.07, 13.19], [-5.43, 2.49, 13.33], [-5.42, 7.47, 14.35], [-3.61, 1.11, 14.59], [-3.61, 3.87, 14.59], [-5.48, 2.49, 15.67], [-3.6, 6.2, 15.57], [-3.6, 8.74, 15.57], [-5.46, 4.83, 15.97], [-5.46, 0.16, 15.98], [-5.46, 7.49, 16.59], [-7.25, 2.48, 17.46], [-7.23, 5.08, 17.67], [-7.22, 9.84, 17.69], [-5.4, 3.8, 18.09], [-5.41, 1.19, 18.11], [-3.61, 7.47, 17.79], [-5.31, 8.72, 18.87], [-5.31, 6.2, 18.8], [-3.62, 2.49, 7.33], [-3.62, 7.47, 8.49], [-1.81, 1.03, 8.46], [-1.81, 3.95, 8.46], [-3.62, 2.49, 9.67], [-1.81, 6.25, 9.71], [-1.81, 8.69, 9.71], [-3.62, 4.84, 10.01], [-3.62, 0.15, 10.01], [-0.0, 7.47, 10.81], [-1.81, 2.49, 10.98], [-1.81, 5.11, 11.72], [-1.81, 9.83, 11.72], [-3.62, 3.73, 12.09], [-3.62, 1.25, 12.09], [-1.81, 7.47, 12.13], [-3.62, 8.87, 13.19], [-3.62, 6.07, 13.19], [-1.81, 2.49, 13.33], [-1.83, 7.47, 14.39], [-14.42, 1.1, 14.61], [-14.42, 3.88, 14.61], [-1.76, 2.49, 15.68], [-14.44, 6.21, 15.72], [-14.44, 8.72, 15.71], [-1.75, 4.82, 16.02], [-1.76, 0.15, 16.02], [-1.74, 7.47, 16.67], [-3.62, 2.48, 17.26], [-3.6, 5.06, 17.53], [-3.62, 9.87, 17.53], [-1.81, 3.76, 18.15], [-1.82, 1.2, 18.13], [-0.06, 7.47, 18.17], [-2.23, 8.84, 19.14], [-2.25, 6.11, 19.16], [-14.48, 2.49, 7.33], [-0.0, 7.47, 8.49], [-12.67, 1.03, 8.46], [-12.68, 3.95, 8.46], [-0.0, 2.49, 9.67], [-12.68, 6.25, 9.71], [-12.67, 8.69, 9.71], [-0.0, 4.84, 10.01], [-0.0, 0.15, 10.01], [-10.86, 7.47, 10.81], [-12.67, 2.49, 10.98], [-12.67, 5.11, 11.72], [-12.67, 9.83, 11.72], [-0.0, 3.73, 12.09], [-0.0, 1.25, 12.09], [-12.67, 7.47, 12.13], [0.0, 8.87, 13.19], [0.0, 6.07, 13.19], [-12.67, 2.49, 13.33], [-12.66, 7.47, 14.46], [-10.88, 1.09, 14.63], [-10.89, 3.89, 14.63], [-12.65, 2.48, 15.78], [-10.87, 6.2, 15.74], [-10.87, 8.74, 15.73], [-12.66, 4.8, 16.19], [-12.66, 0.17, 16.19], [-12.69, 7.46, 16.83], [-14.47, 2.48, 17.36], [-0.06, 5.16, 17.81], [-0.06, 9.77, 17.79], [-12.72, 3.77, 18.27], [-12.71, 1.19, 18.28], [-10.82, 7.46, 18.06], [-12.67, 8.8, 19.21], [-12.68, 6.13, 19.22], [-7.85, 0.05, 31.01], [-8.7, 2.5, 31.07], [-10.24, 0.08, 30.32], [-6.29, 2.58, 30.24], [-8.74, 8.46, 28.66], [-7.8, 1.02, 28.72], [-6.31, 8.46, 27.81], [-10.21, 0.98, 27.8], [-7.8, 0.04, 26.31], [-8.71, 2.54, 26.31], [-10.23, 0.05, 25.41], [-6.3, 2.54, 25.39], [-8.7, 8.5, 23.99], [-7.81, 1.01, 23.9], [-6.29, 8.52, 22.97], [-10.21, 1.03, 22.99], [-7.82, 0.05, 21.45], [-8.74, 2.51, 21.26], [-10.27, 0.23, 20.61], [-6.41, 2.59, 20.26], [-3.02, 0.05, 31.01], [-3.87, 2.5, 31.07], [-5.41, 0.08, 30.32], [-1.47, 2.58, 30.24], [-3.91, 8.46, 28.66], [-2.97, 1.02, 28.72], [-1.48, 8.46, 27.81], [-5.39, 0.98, 27.8], [-2.97, 0.04, 26.31], [-3.88, 2.54, 26.31], [-5.39, 0.02, 25.41], [-1.48, 2.53, 25.38], [-3.9, 8.45, 23.89], [-2.97, 1.0, 23.89], [-1.46, 8.53, 23.08], [-5.38, 1.04, 23.03], [-2.95, 0.01, 21.43], [-3.84, 2.53, 21.31], [-5.4, 0.41, 20.65], [-1.46, 2.48, 20.48], [-12.67, 0.05, 31.01], [-13.53, 2.5, 31.07], [-0.58, 0.08, 30.32], [-11.12, 2.58, 30.24], [-13.57, 8.46, 28.66], [-12.63, 1.02, 28.72], [-11.14, 8.46, 27.81], [-0.56, 0.98, 27.8], [-12.62, 0.04, 26.31], [-13.54, 2.54, 26.31], [-0.56, 0.06, 25.4], [-11.14, 2.53, 25.4], [-13.51, 8.48, 23.94], [-12.64, 1.01, 23.91], [-11.09, 8.52, 23.03], [-0.54, 1.02, 22.96], [-12.59, 0.09, 21.4], [-13.48, 2.49, 21.27], [-0.47, 0.15, 20.53], [-11.09, 2.53, 20.19], [-7.85, 5.04, 31.01], [-8.7, 7.48, 31.07], [-10.24, 5.06, 30.32], [-6.29, 7.56, 30.24], [-8.74, 3.48, 28.66], [-7.8, 6.0, 28.72], [-6.31, 3.47, 27.81], [-10.21, 5.96, 27.8], [-7.8, 5.02, 26.31], [-8.71, 7.52, 26.31], [-10.22, 5.0, 25.4], [-6.3, 7.5, 25.38], [-8.75, 3.45, 23.86], [-7.81, 5.93, 23.92], [-6.37, 3.42, 22.93], [-10.27, 5.9, 23.0], [-7.89, 4.99, 21.48], [-8.7, 7.51, 21.75], [-10.29, 4.79, 20.65], [-6.46, 7.43, 20.62], [-3.02, 5.04, 31.01], [-3.87, 7.48, 31.07], [-5.41, 5.06, 30.32], [-1.47, 7.56, 30.24], [-3.91, 3.48, 28.66], [-2.97, 6.0, 28.72], [-1.48, 3.47, 27.81], [-5.39, 5.96, 27.8], [-2.97, 5.02, 26.31], [-3.88, 7.52, 26.31], [-5.38, 5.02, 25.37], [-1.48, 7.5, 25.39], [-3.92, 3.48, 23.82], [-2.96, 5.96, 23.87], [-1.48, 3.45, 22.93], [-5.4, 5.98, 22.95], [-2.93, 5.04, 21.43], [-3.91, 7.54, 21.36], [-5.38, 4.74, 20.75], [-1.18, 7.5, 20.83], [-12.67, 5.04, 31.01], [-13.53, 7.48, 31.07], [-0.58, 5.06, 30.32], [-11.12, 7.56, 30.24], [-13.57, 3.48, 28.66], [-12.63, 6.0, 28.72], [-11.14, 3.47, 27.81], [-0.56, 5.96, 27.8], [-12.62, 5.02, 26.31], [-13.54, 7.52, 26.31], [-0.56, 4.99, 25.39], [-11.13, 7.5, 25.4], [-13.54, 3.45, 23.86], [-12.63, 5.92, 23.94], [-11.16, 3.41, 22.94], [-0.5, 5.88, 22.99], [-12.65, 4.92, 21.41], [-13.34, 7.48, 21.62], [-0.49, 4.78, 20.53], [-10.92, 7.48, 20.65]], "relaxed_positions_A": [[-10.86, 2.49, 7.33], [-10.86, 7.47, 8.49], [-9.05, 1.03, 8.46], [-9.06, 3.95, 8.46], [-10.87, 2.49, 9.67], [-9.06, 6.25, 9.71], [-9.05, 8.69, 9.71], [-10.87, 4.84, 10.01], [-10.86, 0.15, 10.01], [-7.24, 7.47, 10.81], [-9.05, 2.49, 10.98], [-9.05, 5.11, 11.72], [-9.05, 9.83, 11.72], [-10.86, 3.73, 12.09], [-10.86, 1.25, 12.09], [-9.05, 7.47, 12.13], [-10.86, 8.87, 13.19], [-10.86, 6.07, 13.19], [-9.05, 2.49, 13.33], [-9.06, 7.47, 14.42], [-7.29, 1.11, 14.62], [-7.29, 3.88, 14.62], [-9.06, 2.49, 15.78], [-7.28, 6.2, 15.67], [-7.29, 8.73, 15.67], [-9.09, 4.78, 16.18], [-9.08, 0.2, 16.18], [-9.07, 7.46, 16.74], [-10.86, 2.49, 17.57], [-10.84, 5.18, 17.86], [-10.84, 9.76, 17.85], [-9.09, 3.81, 18.39], [-9.08, 1.16, 18.4], [-7.24, 7.46, 17.97], [-8.77, 8.75, 19.33], [-8.75, 6.18, 19.33], [-7.24, 2.49, 7.33], [-7.24, 7.47, 8.49], [-5.43, 1.03, 8.46], [-5.43, 3.95, 8.46], [-7.24, 2.49, 9.67], [-5.43, 6.25, 9.71], [-5.43, 8.69, 9.71], [-7.24, 4.84, 10.01], [-7.24, 0.15, 10.01], [-3.62, 7.47, 10.81], [-5.43, 2.49, 10.98], [-5.43, 5.11, 11.72], [-5.43, 9.83, 11.72], [-7.24, 3.73, 12.09], [-7.24, 1.25, 12.09], [-5.43, 7.47, 12.13], [-7.24, 8.87, 13.19], [-7.24, 6.07, 13.19], [-5.43, 2.49, 13.33], [-5.43, 7.47, 14.36], [-3.62, 1.11, 14.61], [-3.62, 3.87, 14.61], [-5.49, 2.49, 15.74], [-3.6, 6.19, 15.6], [-3.61, 8.74, 15.6], [-5.46, 4.84, 16.03], [-5.46, 0.15, 16.03], [-5.46, 7.48, 16.63], [-7.26, 2.49, 17.66], [-7.25, 5.09, 17.72], [-7.24, 9.83, 17.73], [-5.4, 3.79, 18.13], [-5.41, 1.18, 18.13], [-3.61, 7.47, 17.8], [-5.32, 8.71, 18.91], [-5.33, 6.2, 18.85], [-3.62, 2.49, 7.33], [-3.62, 7.47, 8.49], [-1.81, 1.03, 8.46], [-1.81, 3.95, 8.46], [-3.62, 2.49, 9.67], [-1.81, 6.25, 9.71], [-1.81, 8.69, 9.71], [-3.62, 4.84, 10.01], [-3.62, 0.15, 10.01], [-0.0, 7.47, 10.81], [-1.81, 2.49, 10.98], [-1.81, 5.11, 11.72], [-1.81, 9.83, 11.72], [-3.62, 3.73, 12.09], [-3.62, 1.25, 12.09], [-1.81, 7.47, 12.13], [-3.62, 8.87, 13.19], [-3.62, 6.07, 13.19], [-1.81, 2.49, 13.33], [-1.81, 7.47, 14.4], [-14.44, 1.11, 14.63], [-14.43, 3.87, 14.63], [-1.79, 2.49, 15.76], [-14.45, 6.21, 15.71], [-14.45, 8.72, 15.71], [-1.76, 4.82, 16.06], [-1.77, 0.14, 16.06], [-1.75, 7.46, 16.7], [-3.63, 2.48, 17.33], [-3.6, 5.07, 17.59], [-3.62, 9.85, 17.58], [-1.8, 3.75, 18.17], [-1.81, 1.21, 18.14], [-0.05, 7.47, 18.13], [-2.19, 8.85, 19.17], [-2.22, 6.1, 19.21], [-14.48, 2.49, 7.33], [-0.0, 7.47, 8.49], [-12.67, 1.03, 8.46], [-12.68, 3.95, 8.46], [-0.0, 2.49, 9.67], [-12.68, 6.25, 9.71], [-12.67, 8.69, 9.71], [-0.0, 4.84, 10.01], [-0.0, 0.15, 10.01], [-10.86, 7.47, 10.81], [-12.67, 2.49, 10.98], [-12.67, 5.11, 11.72], [-12.67, 9.83, 11.72], [-0.0, 3.73, 12.09], [-0.0, 1.25, 12.09], [-12.67, 7.47, 12.13], [0.0, 8.87, 13.19], [0.0, 6.07, 13.19], [-12.67, 2.49, 13.33], [-12.66, 7.47, 14.45], [-10.87, 1.1, 14.64], [-10.87, 3.88, 14.64], [-12.64, 2.49, 15.83], [-10.87, 6.2, 15.73], [-10.87, 8.73, 15.73], [-12.67, 4.82, 16.19], [-12.67, 0.16, 16.19], [-12.69, 7.47, 16.83], [-14.47, 2.48, 17.4], [-0.05, 5.18, 17.84], [-0.05, 9.76, 17.83], [-12.71, 3.78, 18.24], [-12.7, 1.19, 18.24], [-10.84, 7.47, 18.04], [-12.68, 8.81, 19.26], [-12.68, 6.13, 19.27], [-7.84, 0.08, 31.08], [-8.7, 2.52, 31.13], [-10.23, 0.11, 30.38], [-6.29, 2.6, 30.31], [-8.74, 8.49, 28.72], [-7.79, 1.04, 28.78], [-6.31, 8.48, 27.88], [-10.21, 1.0, 27.87], [-7.79, 0.07, 26.37], [-8.71, 2.56, 26.37], [-10.23, 0.07, 25.48], [-6.29, 2.56, 25.47], [-8.68, 8.51, 24.05], [-7.8, 1.02, 23.96], [-6.28, 8.52, 23.05], [-10.21, 1.06, 23.05], [-7.8, 0.07, 21.52], [-8.72, 2.53, 21.29], [-10.25, 0.27, 20.67], [-6.36, 2.56, 20.32], [-3.02, 0.08, 31.08], [-3.87, 2.52, 31.13], [-5.41, 0.11, 30.38], [-1.46, 2.6, 30.31], [-3.91, 8.49, 28.72], [-2.97, 1.04, 28.78], [-1.48, 8.48, 27.88], [-5.38, 1.0, 27.87], [-2.96, 0.07, 26.37], [-3.88, 2.56, 26.37], [-5.39, 0.04, 25.48], [-1.48, 2.55, 25.47], [-3.88, 8.46, 23.94], [-2.96, 1.01, 23.95], [-1.44, 8.53, 23.14], [-5.37, 1.06, 23.1], [-2.9, 0.02, 21.5], [-3.83, 2.54, 21.4], [-5.34, 0.37, 20.73], [-1.47, 2.49, 20.5], [-12.67, 0.08, 31.08], [-13.52, 2.52, 31.13], [-0.58, 0.11, 30.38], [-11.12, 2.6, 30.31], [-13.56, 8.49, 28.72], [-12.62, 1.04, 28.78], [-11.13, 8.48, 27.88], [-0.56, 1.0, 27.87], [-12.62, 0.07, 26.37], [-13.53, 2.56, 26.37], [-0.56, 0.07, 25.46], [-11.13, 2.55, 25.48], [-13.49, 8.47, 23.99], [-12.63, 1.01, 23.96], [-11.06, 8.53, 23.07], [-0.53, 1.05, 23.03], [-12.58, 0.09, 21.47], [-13.48, 2.51, 21.35], [-0.45, 0.16, 20.61], [-11.13, 2.54, 20.22], [-7.84, 5.06, 31.08], [-8.7, 7.5, 31.13], [-10.23, 5.09, 30.38], [-6.29, 7.59, 30.31], [-8.74, 3.51, 28.72], [-7.79, 6.02, 28.78], [-6.31, 3.5, 27.88], [-10.21, 5.98, 27.87], [-7.79, 5.05, 26.37], [-8.71, 7.54, 26.37], [-10.21, 5.02, 25.47], [-6.29, 7.52, 25.47], [-8.74, 3.46, 23.92], [-7.8, 5.94, 23.97], [-6.35, 3.44, 23.01], [-10.25, 5.92, 23.06], [-7.88, 4.97, 21.54], [-8.67, 7.53, 21.8], [-10.29, 4.79, 20.72], [-6.43, 7.44, 20.68], [-3.02, 5.06, 31.08], [-3.87, 7.5, 31.13], [-5.41, 5.09, 30.38], [-1.46, 7.59, 30.31], [-3.91, 3.51, 28.72], [-2.97, 6.02, 28.78], [-1.48, 3.5, 27.88], [-5.38, 5.98, 27.87], [-2.96, 5.05, 26.37], [-3.88, 7.54, 26.37], [-5.38, 5.04, 25.45], [-1.47, 7.52, 25.48], [-3.89, 3.49, 23.89], [-2.95, 5.98, 23.93], [-1.46, 3.46, 23.01], [-5.38, 5.99, 23.04], [-2.93, 5.05, 21.5], [-3.9, 7.56, 21.41], [-5.37, 4.75, 20.83], [-1.18, 7.51, 20.87], [-12.67, 5.06, 31.08], [-13.52, 7.5, 31.13], [-0.58, 5.09, 30.38], [-11.12, 7.59, 30.31], [-13.56, 3.51, 28.72], [-12.62, 6.02, 28.78], [-11.13, 3.5, 27.88], [-0.56, 5.98, 27.87], [-12.62, 5.05, 26.37], [-13.53, 7.54, 26.37], [-0.56, 5.02, 25.47], [-11.12, 7.52, 25.47], [-13.54, 3.46, 23.93], [-12.62, 5.93, 23.99], [-11.14, 3.43, 23.02], [-0.5, 5.9, 23.06], [-12.65, 4.94, 21.49], [-13.33, 7.5, 21.67], [-0.5, 4.79, 20.63], [-10.9, 7.49, 20.67]], "largest_force_eV_per_A": 0.049}, "run_times": ["structure search with the learned potential PET-MAD and D3 (264 atoms): 546 s on 16 vCPUs (Intel Xeon).", "r²SCAN+rVV10 relaxation of a slab in our DFT code, 7 runs (120 to 264 atoms): 124 to 2,712 s each on 16 vCPUs (AMD EPYC, Intel Xeon).", "r²SCAN+rVV10 single point of a slab in our DFT code, 7 runs (120 to 264 atoms): 96 to 538 s each on 16 vCPUs (AMD EPYC)."]}